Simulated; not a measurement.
{"formula": "Cs2UBr2Cl4", "space_group": "I4/mmm", "property": "effective masses", "method": {"name": "r²SCAN+U without spin–orbit coupling or phonons, as the bare bands' conductivity masses, averaged over each edge's carriers at 300 K", "program": "The DFT code and BoltzTraP2 26.3.1"}, "notes": ["A carrier's mass is the harmonic mean over directions.", "The distance to the next band is the least at one k-point, among the states within 0.1 eV of the edge.", "A density-of-states mass is that of one band with both spins which would hold as many carriers.", "The moments are held in their order, which a real crystal may have lost at 300 K. Another order, even of nearly the same energy, can halve or double a heavy mass.", "Values are capped at 50 mₑ. A heavier mass is only rough, and the interpolation's noise can make it far too light.", "These masses can depend strongly on the U, and with the same U two codes differed by a quarter in one of our tests. Real carriers in such a crystal may hop as small polarons, which are left out.", "In reality an actinide's 5f bands are much changed by spin–orbit coupling and by correlation, which are left out, so the figures for any edge that is made of them are only a rough guide.", "Coordinates of k are in the reciprocal axes of the conventional cell.", "The remaining notes are on the crystal's structure and ground state.", "The ground state's moments on uranium are the spins alone, without the orbital moments that spin–orbit coupling brings. The real moments on uranium, and their order, may be quite different, or they may vanish.", "In our tests on UO₂, CeO₂ and CeF₃, the gap in r²SCAN+U was about 1 to 3 eV too narrow (against the measured gaps in Chen and Kaltsoyannis, J. Phys. Chem. C 126, 11426, 2022; Lukens et al., Chemical Science, 2023; and Itoh et al., Journal of Luminescence, 2009).", "With spin–orbit coupling a gap in r²SCAN+U is usually too narrow, so it needn't be nearer the real one than the gap without.", "r²SCAN+U can choose the wrong magnetic order, or give one to a crystal that really has none."], "caution": "Some of these results are doubtful; see the notes after them.", "structure": {"cell": {"a": 7.679, "c": 11.059}, "sites": [["Cs", "4d", 0, 0.5, 0.25], ["U", "2a", 0, 0, 0], ["Br", "4e", 0, 0, 0.2548], ["Cl", "8h", 0.2408, 0.2408, 0]], "relaxed_in": "r²SCAN+U (U = 1 eV on uranium)", "starting_structure": "a calculated one, made by putting other elements into a structure from the Materials Project or the Crystallography Open Database and relaxing it with the learned potential PET-OMat"}, "values": {"electron_mass_mₑ": "over 50", "electron_masses_by_direction_mₑ": {"in the ab plane": "over 50", "along c": "over 50"}, "electron_density_of_states_mass_mₑ": 20, "effective_density_of_conduction_states_at_300_K_per_cm3": 2.3e+21, "conduction_bottom_at": "near k = (0.5, 0.5, 0.5)", "distance_to_the_next_conduction_band_of_its_spin_eV": 0.42, "distance_to_the_conduction_bottom_of_the_other_spin_eV": 0.96, "hole_mass_mₑ": 40, "hole_masses_by_direction_mₑ": {"in the ab plane": 35, "along c": "over 50"}, "hole_density_of_states_mass_mₑ": 18, "effective_density_of_valence_states_at_300_K_per_cm3": 1.9e+21, "valence_top_at": "near k = (0.25, 0, 0)", "distance_to_the_next_valence_band_of_its_spin_eV": 0.0, "distance_to_the_valence_top_of_the_other_spin_eV": 1.03}, "ground_state": {"method": "r²SCAN+U", "program": "dft", "energy_above_hull_meV_per_atom": 3, "magnetic_order": "ferromagnetic", "kind_of_order_is_decided_in_this_method": false}, "notes_on_the_results": {"notes": ["Electrons, whose edge lies at a point near k = (0.5, 0.5, 0.5): 730 mₑ in the ab plane and 9400 along c, with a harmonic mean of 1000. Their density-of-states mass, that of one band with both spins which would hold as many carriers as all their valleys do, is 20.3 mₑ. At the edge's own wavevector, the next band of its spin lies 0.46 eV higher. Among the states within 0.1 eV of the edge, that vertical distance falls to about 0.42 eV. The other spin's edge lies about 0.96 eV higher.", "Holes, whose edge lies at a point near k = (0.25, 0, 0): 34.6 mₑ in the ab plane and 58 along c, with a harmonic mean of 40.0. Their density-of-states mass, that of one band with both spins which would hold as many carriers as all their valleys do, is 18.2 mₑ. At the edge's own wavevector, the next band of its spin lies 0.03 eV lower. Among the states within 0.1 eV of the edge, that vertical distance falls to zero. The other spin's edge lies about 1.03 eV lower.", "HSE06 puts the conduction bottom at zone-boundary point k = (0.5, 0.5, 0), so the electrons' masses may differ from these.", "The gap of these bands, 1.80 eV, is well under HSE06's, 3.20, so their edges may be other states than the real ones, or have other shapes.", "The remaining notes are on the crystal's structure and ground state.", "The crystal's relaxation began in space group Fmmm with 9 atoms in the primitive cell, and ended within 0.03 Å of the higher symmetry of space group I4/mmm.", "The magnetic order is undecided, since the lowest states are too close to rank with confidence. The spins lie 7.7 Å or more apart and hardly couple, so they would be paramagnetic at all but the lowest temperatures."], "on_the_method": {"known_error": "We have no test on magnets or on bands as narrow as its electrons' and holes', whose masses depend strongly on the functional and the U, and whose real carriers often hop as small polarons."}}, "run_times": {"this_property": ["r²SCAN+U single point with band energies, 4 runs (9 atoms, 128 k-points, spin-polarised): from 29 s (bands at 46 k-points) to 52 s (bands at 320 k-points) on 16 vCPUs (Intel Xeon), summing to 2.7 min.", "r²SCAN+U single point with band energies (9 atoms, 128 k-points, bands at 1 k-point, spin-polarised): 72 s on 4 vCPUs (Intel Xeon).", "BoltzTraP2, band interpolation and Boltzmann transport (9 atoms, 5 bands, 60 irreducible k-points): 5 s on 4 vCPUs (AMD EPYC).", "Together these used 49 vCPU-minutes."]}}